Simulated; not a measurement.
{"formula": "Ge8Te7Se", "space_group": "R3m", "property": "infrared spectrum", "method": {"name": "r²SCAN+rVV10, from the harmonic vibrations at Γ and the Born charges, with the response to a field in r²SCAN", "program": "dft", "known_error": "In our tests of r²SCAN on 200 measured infrared and Raman lines of 41 crystals, half of the frequencies were within 1.6% and nine in ten within 7%, soft ones worst, but no intensity was compared with a measurement."}, "notes": ["By symmetry, the optical modes are 11A1 + 15E, seen in both Raman and infrared spectra; and 4A2, seen in neither.", "Only a few kinds of bond are examined in naming a mode's motion, so it may also stretch others.", "The lines are at their harmonic, transverse frequencies. Stability away from Γ wasn't calculated. Intensities are areas, averaged over directions and for a mole of the formula as it's written. A relative one has the largest as 100, and is null where symmetry forbids the line. Brackets give the direction of the field that is absorbed. Only the main shares of the kinetic energy are given.", "The values leave out spin–orbit coupling."], "caution": "The crystal's structure or ground state is in some doubt; see the notes after the results.", "values": {"infrared_active_lines": 26, "strongest_line_cm-1": 95, "its_intensity_km_per_mol": 5989, "total_intensity_km_per_mol": 11579, "highest_polar_longitudinal_frequency_cm-1": 191, "lines": [{"frequency_cm-1": 56, "symmetry": "A2", "relative_intensity": null, "raman_active": false, "kinetic_energy": "Ge 51%, Te 49%"}, {"frequency_cm-1": 57, "symmetry": "E (⊥ c)", "relative_intensity": 0, "raman_active": true, "kinetic_energy": "Ge 51%, Te 46%"}, {"frequency_cm-1": 59, "symmetry": "E (⊥ c)", "relative_intensity": 0, "raman_active": true, "kinetic_energy": "Te 64%, Ge 36%"}, {"frequency_cm-1": 61, "symmetry": "A1 (∥ c)", "relative_intensity": 0, "raman_active": true, "kinetic_energy": "Te 54%, Ge 36%"}, {"frequency_cm-1": 62, "symmetry": "E (⊥ c)", "relative_intensity": 0, "raman_active": true, "kinetic_energy": "Ge 46%, Te 44%"}, {"frequency_cm-1": 77, "symmetry": "E (⊥ c)", "relative_intensity": 4, "raman_active": true, "kinetic_energy": "Te 51%, Ge 48%"}, {"frequency_cm-1": 80, "symmetry": "A1 (∥ c)", "relative_intensity": 0, "raman_active": true, "kinetic_energy": "Te 54%, Ge 39%"}, {"frequency_cm-1": 82, "symmetry": "A2", "relative_intensity": null, "raman_active": false, "kinetic_energy": "Te 53%, Ge 47%"}, {"frequency_cm-1": 84, "symmetry": "E (⊥ c)", "relative_intensity": 0, "raman_active": true, "kinetic_energy": "Te 47%, Ge 43%"}, {"frequency_cm-1": 84, "symmetry": "A1 (∥ c)", "relative_intensity": 0, "raman_active": true, "kinetic_energy": "Ge 36%, Te 34%, Se 30%"}, {"frequency_cm-1": 91, "symmetry": "A1 (∥ c)", "relative_intensity": 0, "raman_active": true, "kinetic_energy": "Te 67%, Ge 26%"}, {"frequency_cm-1": 93, "symmetry": "A2", "relative_intensity": null, "raman_active": false, "kinetic_energy": "Ge 50%, Te 50%", "motion": "stretches Ge–Te"}, {"frequency_cm-1": 93, "symmetry": "E (⊥ c)", "relative_intensity": 10, "raman_active": true, "kinetic_energy": "Te 67%, Ge 33%"}, {"frequency_cm-1": 95, "symmetry": "E (⊥ c)", "relative_intensity": 100, "raman_active": true, "kinetic_energy": "Te 50%, Ge 50%", "motion": "stretches Ge–Te"}, {"frequency_cm-1": 99, "symmetry": "E (⊥ c)", "relative_intensity": 30, "raman_active": true, "kinetic_energy": "Ge 58%, Te 40%", "motion": "stretches Ge–Te"}, {"frequency_cm-1": 101, "symmetry": "A1 (∥ c)", "relative_intensity": 0, "raman_active": true, "kinetic_energy": "Ge 52%, Te 44%"}, {"frequency_cm-1": 107, "symmetry": "E (⊥ c)", "relative_intensity": 2, "raman_active": true, "kinetic_energy": "Ge 46%, Te 38%, Se 16%", "motion": "stretches Ge–Te"}, {"frequency_cm-1": 118, "symmetry": "A1 (∥ c)", "relative_intensity": 5, "raman_active": true, "kinetic_energy": "Ge 63%, Te 35%", "motion": "stretches Ge–Te"}, {"frequency_cm-1": 119, "symmetry": "E (⊥ c)", "relative_intensity": 13, "raman_active": true, "kinetic_energy": "Ge 67%, Te 27%", "motion": "stretches Ge–Te"}, {"frequency_cm-1": 136, "symmetry": "A2", "relative_intensity": null, "raman_active": false, "kinetic_energy": "Ge 52%, Te 48%"}, {"frequency_cm-1": 140, "symmetry": "E (⊥ c)", "relative_intensity": 0, "raman_active": true, "kinetic_energy": "Te 56%, Ge 43%"}, {"frequency_cm-1": 142, "symmetry": "A1 (∥ c)", "relative_intensity": 7, "raman_active": true, "kinetic_energy": "Ge 57%, Te 43%", "motion": "stretches Ge–Te"}, {"frequency_cm-1": 143, "symmetry": "A1 (∥ c)", "relative_intensity": 2, "raman_active": true, "kinetic_energy": "Te 55%, Ge 45%"}, {"frequency_cm-1": 144, "symmetry": "E (⊥ c)", "relative_intensity": 4, "raman_active": true, "kinetic_energy": "Ge 56%, Te 27%, Se 18%", "motion": "stretches Ge–Te"}, {"frequency_cm-1": 145, "symmetry": "E (⊥ c)", "relative_intensity": 0, "raman_active": true, "kinetic_energy": "Ge 55%, Te 44%"}, {"frequency_cm-1": 157, "symmetry": "E (⊥ c)", "relative_intensity": 0, "raman_active": true, "kinetic_energy": "Ge 47%, Te 27%, Se 27%"}, {"frequency_cm-1": 161, "symmetry": "A1 (∥ c)", "relative_intensity": 13, "raman_active": true, "kinetic_energy": "Ge 61%, Te 25%", "motion": "stretches Ge–Te"}, {"frequency_cm-1": 182, "symmetry": "E (⊥ c)", "relative_intensity": 0, "raman_active": true, "kinetic_energy": "Ge 84%, Te 15%"}, {"frequency_cm-1": 184, "symmetry": "A1 (∥ c)", "relative_intensity": 0, "raman_active": true, "kinetic_energy": "Ge 80%, Te 16%"}, {"frequency_cm-1": 191, "symmetry": "A1 (∥ c)", "relative_intensity": 0, "raman_active": true, "kinetic_energy": "Ge 69%, Se 17%"}]}, "structure": {"cell": {"a": 8.284, "c": 21.624}, "sites": [["Ge", "3a", 0, 0, 0], ["Ge", "3a", 0, 0, 0.4993], ["Ge", "9b", 0.1585, 0.8415, 0.8318], ["Ge", "9b", 0.1654, 0.8346, 0.334], ["Te", "3a", 0, 0, 0.2663], ["Te", "9b", 0.1665, 0.8335, 0.0991], ["Te", "9b", 0.1666, 0.8334, 0.5991], ["Se", "3a", 0, 0, 0.7716]], "relaxed_in": "r²SCAN+rVV10", "starting_structure": "an ordered model of a disordered alloy, made by putting other elements into a structure from the Materials Project or the Crystallography Open Database and relaxing it with the learned potential PET-OMat"}, "ground_state": {"method": "r²SCAN+rVV10", "program": "dft", "energy_above_hull_meV_per_atom": 37, "magnetic_order": "none"}, "notes_on_the_results": {"notes": ["The Born charges, as means over directions and each element's atoms, are 4.53 for Ge, −4.57 for Te and −4.24 for Se. A line's dipole needn't follow from the mean Born charges, since their principal values run from 2.35 to 5.79 for Ge, from −5.98 to −1.77 for Te and from −5.23 to −2.26 for Se.", "The remaining notes are on the crystal's structure and ground state.", "In r²SCAN+rVV10, a gap as narrow as this crystal's is often half the real one, or less."]}, "run_times": {"this_property": ["r²SCAN+rVV10 finite-difference Γ-point phonons with their ground state (16 atoms, 98 k-points): 5.4 min on 16 vCPUs (AMD EPYC).", "r²SCAN DFPT permittivity and Born charges with their ground state (16 atoms, 98 k-points, 9×9×9 k-mesh for the density and further k-points of its own for the field's response): 27 s on one H100 GPU.", "Together these used 87 vCPU-minutes and 27 s of an H100."]}}